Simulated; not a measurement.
{"formula": "Ca2LaSiN", "space_group": "P4/mmm", "property": "orbital make-up of the electronic states", "method": {"name": "r²SCAN, with Löwdin's projections of the states", "program": "our DFT code", "known_error": "In our tests on 61 crystals, our DFT code and VASP agreed within 0.05 eV on a centre and 1 point on a share nine times in ten, but another choice of orbitals often changes a share by 10 to 60% of itself, and typically moves a centre by 0.1 eV, or by 0.3 for an early metal's d and 0.7 for a metal's p."}, "notes": ["Our DFT code projects the states on free atoms' orbitals, made orthogonal by Löwdin's method, and our own script averages over energy, so counts and shares are approximate.", "A shell's centre is the mean energy of the middle 80% of its filled states, over all its element's atoms, and its marks are the means around their 10% and 90% points. Its count includes its share of the bonds, so a formally empty shell has one too.", "What a shell has below the lowest energy that is counted, as in the 2s bands of N, O and F, is left out, so its count can be short.", "Energies are from the Fermi level, and states are counted down to −12 eV. A shell may have gaps between its marks, so its centre is a mean and needn't be a level. Weight in a distant band can pull a mark far out, and the centre too.", "Densities of states are of both spins, and are converged to about 5%, except beside narrow peaks and in dips. Those at the Fermi level are averaged over about 0.1 eV, so beside a steep edge they take in its tail.", "The rest of the states lies in shells that aren't named, such as most elements' outer s, or in no orbital, as between the atoms. Most metals' empty p shells aren't projected on, so their neighbours' counts and shares take in part of that weight.", "The empty d shell of Ca is projected on for the shares, and not for the counts.", "The d shells of Ca and La are wide enough to take in part of the neighbours' states, so their weight in the filled states and at the Fermi level can be too high.", "The f shell of La is empty in the free atom, so its count is mixed in from other states, and its weight in the filled states and at the Fermi level depends much on the projection."], "caution": "The crystal's structure or ground state is in some doubt; see the notes after the results.", "values": {"filled_shells": {"La 5d": {"electrons_per_atom": 2.0, "centre_eV": -2.14, "lower_mark_eV": -5.1, "upper_mark_eV": -0.9}, "La 4f": {"electrons_per_atom": 0.2, "centre_eV": -1.72, "lower_mark_eV": -3.1, "upper_mark_eV": -0.8}, "Si 3p": {"electrons_per_atom": 3.7, "centre_eV": -1.34, "lower_mark_eV": -2.3, "upper_mark_eV": -0.8}, "N 2p": {"electrons_per_atom": 4.5, "centre_eV": -2.57, "lower_mark_eV": -3.5, "upper_mark_eV": -1.4}}, "states_at_the_fermi_level_per_eV_per_atom": 0.024, "mean_states_per_eV_per_atom_in_ranges_from_the_fermi_level": {"−1.5 to 0 eV": 0.6, "−0.3 to 0 eV": 0.019, "0 to 0.3 eV": 0.046, "0 to 1.5 eV": 0.27}, "shares_at_the_fermi_level_percent": {"Si 3p": 46, "La 5d": 26, "Ca 3d": 16, "La 4f": 6, "N 2p": 1, "the rest": 5}, "states_at_the_fermi_level_per_eV_per_atom_of_its_element": {"Ca 3d": 0.01, "La 5d": 0.031, "La 4f": 0.007, "Si 3p": 0.054, "N 2p": 0.001}}, "structure": {"cell": {"a": 4.793, "c": 5.008}, "sites": [["Ca", "2e", 0, 0.5, 0.5], ["La", "1a", 0, 0, 0], ["Si", "1c", 0.5, 0.5, 0], ["N", "1b", 0, 0, 0.5]], "relaxed_in": "r²SCAN", "starting_structure": "a calculated one from the Open Quantum Materials Database"}, "ground_state": {"method": "r²SCAN", "program": "our DFT code", "energy_above_hull_meV_per_atom": 0, "magnetic_order": "none"}, "notes_on_the_results": {"notes": ["Within 1.5 eV of the Fermi level the density of states, per eV and atom and averaged over about 0.1 eV, is highest (1.48) at −1.10 eV. It stays above half of that from −1.58 to −0.88 eV, which reaches beyond those 1.5 eV. Within 1.5 eV of the Fermi level it is lowest (0.016) at −0.10 eV.", "The remaining notes are on the crystal's structure and ground state.", "The ground state's bands, in r²SCAN, touch or overlap only slightly, and that functional can close a real gap."]}, "run_times": {"this_property": ["Our DFT code, r²SCAN single point with density of states, 2 runs (5 atoms, 448 k-points, 2,548-point k-mesh for the density of states): 25 to 26 s each on 4 vCPUs (AMD EPYC).", "Of these, the runs added for the analysis of the shells (methods run: r²SCAN) used 1.7 vCPU-minutes.", "Of these, the runs added for the analysis of the Fermi level (methods run: r²SCAN) used 1.7 vCPU-minutes.", "A calculation may also rest on runs that weren't added for it."]}}